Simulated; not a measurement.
{"formula": "SbBO4", "space_group": "I4_1/amd", "property": "large polarons", "method": {"name": "r²SCAN, by Fröhlich's model and Feynman's solution of it, from the band masses, the Born charges and the vibrations at Γ", "program": "dft", "known_error": "In our tests on six simple semiconductors and halides, the electrons' coupling lay within 20% of the value that follows from measurements in five (listed by Devreese, arXiv:cond-mat/0004497) and was half of it in CuCl (whose measured phonon we took from memory), and holes, edges of d or f bands and compounds of Pb, Bi or Po weren't tested."}, "notes": ["Spin–orbit coupling is left out. Where an edge is made of the levels of Sb, other than s levels, it can change that carrier's mass severalfold, and the other values change with the mass.", "Masses are in electron masses, at the polar phonons' energy from each band edge, and α is the Fröhlich coupling. The model leaves out short-range forces, which can trap a carrier whatever its α.", "Here k is in the reciprocal vectors of the cell that is given.", "The remaining notes are on the crystal's structure and ground state.", "The gap in r²SCAN is typically 20 to 30% too narrow, by our tests."], "structure": {"origin_choice": 2, "cell": {"a": 6.235, "c": 5.546}, "sites": [["Sb", "4a", 0, 0.75, 0.125], ["B", "4b", 0, 0.25, 0.375], ["O", "16h", 0, 0.0735, 0.1973]], "relaxed_in": "r²SCAN", "starting_structure": "a calculated one from the Open Quantum Materials Database"}, "values": {"electron_frohlich_coupling": 1.09, "electron_polaron_binding_meV": 100, "electron_polaron_mass_m_e": 0.37, "hole_frohlich_coupling": 2.71, "hole_polaron_binding_meV": 255, "hole_polaron_mass_m_e": 3.3, "mean_longitudinal_polar_phonon_meV": 90}, "ground_state": {"method": "r²SCAN", "program": "dft", "energy_above_hull_meV_per_atom": 91, "magnetic_order": "none"}, "notes_on_the_results": {"notes": ["ε∞ is 4.15 and ε₀ is 11.9, and 1/ε∞ − 1/ε₀, as a mean over directions, is 0.157. The longitudinal polar modes that screen most lie between 47 and 138 meV.", "Electrons, at Γ: the conductivity mass is 0.31, and α uses ⟨√m⟩² = 0.31. Summed over the polar modes, α is 1.09, and with a mean phonon of 90 meV the length √(ħ/2mω) is 11.7 Å. The polaron is bound by 100 meV, and its mass is 0.37.", "Holes, at a point near k = (0, 0, 0.23): the conductivity mass is 1.9, and α uses ⟨√m⟩² = 1.9. Summed over the polar modes, α is 2.71, and with a mean phonon of 91 meV the length √(ħ/2mω) is 4.7 Å. The polaron is bound by 255 meV, and its mass is 3.3. So heavy a carrier, with so short a length, may really be a small polaron, which this model doesn't describe. At Γ the valence bands are within 0.04 eV of this edge, which a parabola with that conductivity mass wouldn't be, so the holes' values are rough."]}, "run_times": {"this_property": ["r²SCAN DFPT Γ-point phonons, permittivity and Born charges with their ground state (12 atoms, 5×5×5 k-mesh, further k-points of its own for the field's response): 40 s on 16 vCPUs (Intel Xeon).", "r²SCAN single point with band energies, 2 runs (12 atoms, 5×5×5 k-mesh, bands at 49 k-points): 12 to 15 s each on 4 vCPUs (Intel Xeon).", "Together these used 12 vCPU-minutes."]}}